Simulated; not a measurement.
{"formula": "Na2CaP2S6·8H2O", "space_group": "C2/c", "property": "relaxed structure and formation energy", "method": {"name": "r²SCAN+rVV10", "program": "dft", "known_error": "On layered crystals in our tests, it missed measured formation enthalpies by 0.08 eV per atom and volumes by 1.9% on average. Its competing phases and elements may have used one too. Put on one zero, their energies agreed within 0.13 meV per atom in nine of ten, but about one magnetic run in fifty ended in another state."}, "notes": ["The hull is built from a list of measured and predicted phases of these elements, in the same method. Most of those were relaxed by a learned potential and then loosely by DFT, which in a few left the potential's cell as it was.", "The formation energy leaves out zero-point energy, which matters with so much hydrogen.", "A label such as Na1 counts that element's sites, in the structure's order.", "Our list of phases has no other structure of this formula, so none was compared.", "The gap in r²SCAN+rVV10 is typically 20 to 30% too narrow, by our tests."], "values": {"formation_energy_eV_per_atom": -1.11, "energy_above_hull_meV_per_atom": 12, "cohesive_energy_eV_per_atom": 3.69, "band_gap_eV": 3.69, "gap_is_direct": true, "least_direct_gap_eV": 3.69, "density_g_per_cm3": 1.9, "volume_Å3_per_atom": 12.07, "magnetic_order": "none", "dimensions_of_bonding": 2, "is_polar": false, "nearest_neighbours_Å": {"H–O": 0.98, "P–S": 2.01, "Na–O": 2.33, "Ca–O": 2.42}, "neighbours": {"Na1": "4 O (2 at 2.33 and 2 at 2.35 Å) and 2 S at 2.93 Å [NaO₄S₂ octahedron, angles 79 to 101°]", "Na2": "2 O at 2.47 Å (75° apart) and 4 S (2 at 2.89 and 2 at 2.93 Å)", "Ca": "8 O at 2.42 to 2.50 Å [CaO₈ square antiprism]", "H1, H2, H4, H7 and H8": "1 O at 0.98 to 0.99 Å, facing 1 S at 2.17 to 2.24 Å (O–H···S 163 to 179°)", "H3, H5 and H6": "1 O at 0.98 Å, facing 1 S at 2.31 to 2.34 Å (O–H···S 151 to 174°)", "P": "3 S (1 at 2.01 and 2 at 2.03 Å) and 1 P at 2.26 Å", "O1, O2 and O4": "2 H at 0.98 to 0.99 Å (102 to 105° apart), 1 Ca at 2.46 to 2.50 Å and 1 Na at 2.33 to 2.47 Å", "O3": "2 H at 0.98 Å (102° apart) and 1 Ca at 2.42 Å", "S1, S2 and S3": "1 P at 2.01 to 2.03 Å and 1 Na at 2.89 to 2.93 Å"}, "shortest_distances_of_other_pairs_Å": {"Na–Ca": 3.8}, "lowest_mixture_of_other_formulas": [{"formula": "H2S", "space_group": "Pbcm", "share_of_atoms": 0.514, "formation_energy_eV_per_atom": -0.175, "structure_is_from": "the Materials Project"}, {"formula": "Na2HPO4", "space_group": "P2_1/c", "share_of_atoms": 0.229, "formation_energy_eV_per_atom": -2.206, "structure_is_from": "the Materials Project"}, {"formula": "CaHPO4", "space_group": "P1", "share_of_atoms": 0.2, "formation_energy_eV_per_atom": -2.638, "structure_is_from": "the Materials Project"}, {"formula": "H2", "space_group": "I4/mmm", "share_of_atoms": 0.057, "formation_energy_eV_per_atom": -0.004, "structure_is_from": "the Materials Project"}], "energy_above_that_mixture_meV_per_atom": 12}, "measured": ["Measured at 223 K: a = 14.702 Å, b = 9.308 Å, c = 14.052 Å and β = 115.38° (Ehrhardt and Gjikaj, Acta Crystallographica E, 2010; COD 2227105). The relaxed volume is 2.7% smaller. In the measured cell, the relaxed fractional coordinates put every atom but H within 0.07 Å of its measured place, and every H within 0.25 Å. A measured place of H is often rough, above all where it was found with X-rays, which hardly see H and put it too near the atom that it is bonded to.", "Measured: volume 12.41 Å³/atom (223 K, diffraction)."], "structure": {"cell": {"a": 14.459, "b": 9.22, "c": 14.057, "beta": 115.59}, "sites": [["Na", "4c", 0.25, 0.25, 0], ["Na", "4e", 0, 0.1712, 0.25], ["Ca", "4e", 0, 0.7468, 0.25], ["H", "8f", 0.0384, 0.3098, 0.9726], ["H", "8f", 0.0535, 0.0218, 0.9197], ["H", "8f", 0.065, 0.0359, 0.6279], ["H", "8f", 0.0838, 0.4404, 0.9403], ["H", "8f", 0.145, 0.5026, 0.7994], ["H", "8f", 0.1375, 0.4378, 0.6971], ["H", "8f", 0.199, 0.0685, 0.8273], ["H", "8f", 0.2173, 0.215, 0.7826], ["P", "8f", 0.1999, 0.2368, 0.5426], ["O", "8f", 0.0074, 0.0422, 0.6469], ["O", "8f", 0.0818, 0.3335, 0.937], ["O", "8f", 0.0952, 0.4597, 0.7338], ["O", "8f", 0.1831, 0.1727, 0.8232], ["S", "8f", 0.0642, 0.326, 0.4471], ["S", "8f", 0.1885, 0.0209, 0.5653], ["S", "8f", 0.2222, 0.1633, 0.316]], "relaxed_in": "r²SCAN+rVV10", "before_relaxation": {"source": "a measured one from the Crystallography Open Database", "space_group": "C2/c", "cell": {"a": 14.702, "b": 9.308, "c": 14.052, "beta": 115.38}, "sites": [["Na", "4c", 0.25, 0.25, 0], ["Na", "4e", 0, 0.1752, 0.25], ["Ca", "4e", 0, 0.7484, 0.25], ["H", "8f", 0.046, 0.308, 0.97], ["H", "8f", 0.047, 0.023, 0.912], ["H", "8f", 0.054, 0.038, 0.633], ["H", "8f", 0.0877, 0.415, 0.941], ["H", "8f", 0.127, 0.498, 0.787], ["H", "8f", 0.129, 0.447, 0.705], ["H", "8f", 0.194, 0.084, 0.828], ["H", "8f", 0.212, 0.206, 0.788], ["P", "8f", 0.2023, 0.2369, 0.5436], ["O", "8f", 0.0072, 0.0427, 0.646], ["O", "8f", 0.083, 0.3314, 0.9389], ["O", "8f", 0.0941, 0.4569, 0.7342], ["O", "8f", 0.1813, 0.1711, 0.8225], ["S", "8f", 0.0689, 0.3275, 0.4509], ["S", "8f", 0.1889, 0.0243, 0.565], ["S", "8f", 0.2205, 0.1656, 0.3153]]}}, "notes_on_the_results": {"notes": ["DFT reaches this structure both by itself and after a learned potential has taken the relaxation's first steps. No distortion of lower symmetry was looked for, except any that an order of spins or orbitals brings, so the crystal may be unstable against one.", "Through its 4 O and 2 S, Na1 shares edges with 2 Ca, and corners with 2 P. Through its 2 O and 4 S, Na2 shares an edge with 1 Ca, and corners with 4 P. Through its 8 O, Ca shares edges with 3 Na. Through its 3 S, P shares corners with 3 Na.", "The strongest bonds, judged by their lengths, form layers, and the shortest contact between those is H–S at 2.22 Å. Between atoms other than H it is O–S at 3.18 Å.", "The formation energy is relative to bcc Na, fcc Ca, H₂ molecules, black P (measured enthalpies usually start from red P or else from white P, which lies higher), O₂ molecules and orthorhombic S₈.", "The relaxed crystal is itself among the listed phases, one from the Materials Project, and the Materials Project or the COD lists a sample in its space group.", "No moments survive from a start with parallel spins.", "The band gap is direct, at the zone-boundary point k = (1, 0, 0). Here k is in the reciprocal axes of the conventional cell."]}, "run_times": {"relaxation_and_ground_state": ["The learned potential PET-MAD, first guess at the structure, which DFT may not use (70 atoms): 33 s on 4 vCPUs (AMD EPYC).", "r²SCAN+rVV10 single point, 2 runs (70 atoms, 15 k-points, spin-polarised): 17 to 21 s each on 16 vCPUs (AMD EPYC).", "r²SCAN+rVV10 relaxation, 4 runs (70 atoms): from 19 s (15 k-points, 7 steps) to 33 s (63 k-points, 2 steps) on 16 vCPUs (AMD EPYC), summing to 1.7 min.", "r²SCAN+rVV10 single point with band energies, 3 runs (70 atoms, 15 k-points): from 23 s (bands at 25 k-points) to 50 s (bands at 59 k-points) on 16 vCPUs (AMD EPYC), summing to 1.8 min.", "Together these used 68 vCPU-minutes."]}}